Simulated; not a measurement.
{"formula": "Ba2AuScO4", "space_group": "P4/mmm", "property": "band gap under pressure", "method": {"name": "r²SCAN, from cells of slightly less and more volume with the shape and atoms relaxed, at 0 K", "program": "dft", "known_error": "In our tests of r²SCAN on nine mostly stiff crystals without moments, the gap's dE/d ln V was on average 1.0 eV from the measured one and its dE/dP 7 meV per GPa, though a soft crystal's error per GPa can be many times that."}, "notes": ["The slopes leave out spin–orbit coupling, which can change them.", "The remaining notes are on the crystal's structure and ground state.", "In our tests on compounds of Rh, Ir, Pd, Pt or Au with oxygen or a halogen, the gap in r²SCAN was typically 30 to 50% narrower than HSE06's, which may itself be too wide.", "With spin–orbit coupling a gap in r²SCAN is usually too narrow, so it needn't be nearer the real one than the gap without."], "caution": "Some of these results are doubtful; see the notes after them.", "values": {"gap_slope_with_pressure_meV_per_GPa": -9.0, "gap_slope_with_log_volume_eV": 0.87, "least_direct_gap_slope_with_log_volume_eV": -0.13, "hydrostatic_bulk_modulus_GPa": 96.7}, "structure": {"cell": {"a": 4.127, "c": 8.333}, "sites": [["Ba", "2g", 0, 0, 0.2758], ["Au", "1c", 0.5, 0.5, 0], ["Sc", "1d", 0.5, 0.5, 0.5], ["O", "2e", 0, 0.5, 0.5], ["O", "2h", 0.5, 0.5, 0.2393]], "relaxed_in": "r²SCAN", "starting_structure": "a calculated one, made by putting other elements into a structure from the Materials Project or the Crystallography Open Database and relaxing it with the learned potential PET-OMat"}, "ground_state": {"method": "r²SCAN", "program": "dft", "energy_above_hull_meV_per_atom": 0, "band_gap_eV": 2.22, "band_gap_with_spin_orbit_eV": 2.07, "magnetic_order": "none"}, "notes_on_the_results": {"notes": ["With 2% less and more volume (steps of 0.02 in ln V), and the shape and atoms relaxed, the pressure changes by +2.02 and −1.85 GPa, which is a bulk modulus of 96.7 GPa. Each 1% of volume changes a by 0.37% and c by 0.27%.", "The r²SCAN gap changes by −18 meV when squeezed and by +16 meV when stretched, so dE/d ln V is 0.87 eV and dE/dP is −9.0 meV per GPa.", "The least direct gap changes by +4 meV when squeezed and by −1 meV when stretched, so its dE/d ln V is −0.13 eV and its dE/dP is 1.3 meV per GPa. The two sides differ, so that slope is rough.", "A slope of under 1 eV in the volume is within the method's error, so even its sign is unsure."]}, "run_times": {"this_property": ["r²SCAN relaxation in a fixed cell, 5 runs (8 atoms, 294 k-points): from 11 s (1 step) to 20 s (4 steps) on 4 vCPUs (AMD EPYC), summing to 74 s.", "r²SCAN single point with band energies, 3 runs (8 atoms, 64 k-points, bands at 26 k-points): 8 s each on 4 vCPUs (AMD EPYC), summing to 24 s.", "Together these used 6.5 vCPU-minutes."]}}